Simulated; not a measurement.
{"formula": "Ag7Au2In2", "space_group": "C2/m", "property": "optical response and colour of a metal", "method": {"name": "r²SCAN", "program": "dft", "known_error": "In our tests on 21 metals, its reflectance near 633 nm missed the measured one by 4 percentage points in the median, but by 19 to 28 in copper, TiN and AuAl₂, and in an earlier test by 38 in VN."}, "notes": ["The spectrum is that of independent particles, without local fields or spin–orbit coupling. The free electrons' damping isn't calculated, but taken as 0.1 eV. The transitions between bands are smeared by 0.1 eV, and their lifetimes, which would smooth peaks and dips, are left out.", "A reflectance is a flat surface's at normal incidence, and the colour is that of its mirror reflection in daylight. They and ε are means over polarisations. The film is free-standing and has that mean ε, and the sunlight is AM1.5G. The sphere is far smaller than the wavelength, and a value for a range is a mean over photon energy.", "r²SCAN puts the filled d bands of Ag too high, so any transitions from them begin too low, in a true metal by some tenths of an eV.", "The lowest plasmon is taken as the first energy at which ε₁ rises through zero with an ε₂ under 2, or under 5 if that zero is sharp."], "values": {"unscreened_plasma_energy_of_free_electrons_eV": 6.6, "least_unscreened_plasma_energy_over_polarisations_eV": 6.4, "polarisation_of_plasmon_and_onset": "none, as they are those of the mean ε", "lowest_plasmon_eV": null, "interband_onset_eV": null, "reflectance_percent": {"450 nm": 72, "550 nm": 82, "633 nm": 85, "650 nm": 86}, "permittivity_at_633_nm": {"ε1": -20, "ε2": 8.5}, "interband_ε2": {"0.5 eV": 109, "0.75 eV": 60, "1 eV": 43, "1.25 eV": 29, "1.5 eV": 18, "2 eV": 7.5, "3 eV": 4.2, "5 eV": 3.6}, "plasmonic_quality_−ε1/ε2_at_633_nm": 2.4, "colour_CIELAB": {"L*": 93, "a*": -1, "b*": 7, "C*": 7}, "sunlight_absorbed_by_an_opaque_piece_percent": 18, "daylight_through_a_10_nm_film_percent": 37, "width_of_hyperbolic_range_eV": 0.0, "absorption_of_a_small_sphere_in_water_um2_per_um3": {"400 to 700 nm": 24, "700 to 1350 nm": 1.9}, "mean_interband_ε2_from_800_to_2500_nm": 46}, "structure": {"cell": {"a": 9.564, "b": 9.639, "c": 5.048, "beta": 116.23}, "sites": [["Ag", "2a", 0, 0, 0], ["Ag", "4i", 0.4135, 0, 0.188], ["Ag", "8j", 0.1681, 0.2446, 0.1645], ["Au", "4i", 0.246, 0, 0.556], ["In", "4h", 0, 0.1989, 0.5]], "relaxed_in": "r²SCAN", "starting_structure": "a calculated one from the Alexandria database"}, "ground_state": {"method": "r²SCAN", "program": "dft", "energy_above_hull_meV_per_atom": 97, "magnetic_order": "none"}, "notes_on_the_results": {"notes": ["The free electrons' plasma energy is 6.60 eV (6.8 nearly perpendicular to the bc plane, 6.6 along b and 6.4 at 7° from c). The mean ε₁ first rises through zero at 7.04 eV, but with an ε₂ of 2.4 that is too damped to count as a plasmon. With such a loss a zero counts only if its width is under a fifth of its energy, and this one's width is more than that energy. The mean ε has no plasmon up to 22 eV.", "The mean ε₂ of the transitions between bands is already over 1 at 0.3 eV, the lowest energy that is looked at, so no onset is given.", "At 633 nm, depending on the polarisation, the reflectance runs from 83 to 89%, a contrast of 6 points.", "The absorption of a small sphere of it in water has no strong, clear peak between 0.5 and 5 eV, but rises to 109 μm² per μm³ by 5 eV. The sphere's plasmon needs ε₁ near −3.5 and a small ε₂.", "From 6.59 eV to 7.18 eV, ε₁ is negative for one polarisation and positive for another. But to count as hyperbolic it has to be larger in size than ε₂ in both, and no such range is 0.05 eV wide. Within that stretch it comes nearest at 7.00 eV, where ε is −0.14 + 2.4i along b and 0.15 + 2.6i at 14° from c."]}, "run_times": {"this_property": ["r²SCAN single point with independent-particle optics (11 atoms, 320 k-points, 162 bands, k·p interpolation between the k-points): 49 s on 16 vCPUs (AMD EPYC)."]}}